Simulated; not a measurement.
{"formula": "TaS2", "space_group": "R3m", "property": "one free layer's structure and bands, and the energy to peel it off the crystal", "method": {"name": "r²SCAN+rVV10, with HSE06 for the gap that is marked so", "program": "dft", "known_error": "Layers with moments or a Hubbard U are all but untested against measurement, and in our tests of r²SCAN+rVV10 on others its exfoliation energies lay within the wide scatter of measurements for three crystals and 35% under the one measurement for a fourth, the gaps of 11 monolayers were on average a fifth narrower than tunnelling spectra give on a substrate (which itself narrows them), and the ionisation energies of three dichalcogenides were within 0.15 eV of the usual values on a substrate, so that with the narrow gaps their affinities came out 0.4 to 0.6 eV too large, while wide-gap BN's ionisation energy was 1.5 eV too small. Those tests were all without HSE06."}, "notes": ["The gap is called direct or indirect in the zone of the layer's magnetic cell.", "X lies along the layer's a, and Y along its b.", "Here k is in the reciprocal vectors of the layer's cell.", "The layer's other figures leave out spin–orbit coupling.", "The free layer keeps the order of spins that it has within the crystal, and no other was tried.", "The crystal's spins or orbitals distort it. The bulk structure given here averages that out, but the layer keeps it, and its strain and contacts are counted from the distorted crystal.", "The shortest contact between the crystal's layers is S–S.", "The layer was relaxed with about 14 Å of vacuum between its images, keeping its symmetry, and wasn't tested for distortions or unstable vibrations. Its cell is converged to about 0.3% by its stress, with any steps made between relaxations in fixed cells.", "The space group and the ground state are the bulk crystal's, as are the sizes of the errors in the later notes, though their warnings about the method hold for the layer too.", "The remaining notes are on the crystal's structure and ground state.", "The magnetic orders were compared without spin–orbit coupling, which is strong on Ta, and can change which is lowest.", "r²SCAN+rVV10 can choose the wrong magnetic order, or give one to a crystal that really has none."], "caution": "Some of these results are doubtful; see the notes after them.", "values": {"exfoliation_energy_meV_per_Å2": 21.8, "exfoliation_energy_meV_per_atom": 69, "layer_band_gap_eV": 0.22, "layer_gap_is_direct": null, "layer_least_direct_gap_eV": 0.29, "layer_least_direct_gap_at": "Γ", "layer_band_gap_hse06_eV": 0.58, "layer_band_gap_with_spin_orbit_eV": 0.08, "layer_ionisation_energy_eV": 6.13, "layer_electron_affinity_eV": 5.91, "layer_magnetic_order": "antiferromagnetic", "layer_thickness_between_outermost_nuclei_Å": 3.12, "layer_strain_when_freed_percent": 0.0, "layer_spacing_in_the_crystal_Å": 6.16, "shortest_contact_between_layers_Å": 3.59}, "structure": {"free_layer": {"layer_group_in_its_standard_setting": "p-6m2", "cell": {"a": 3.325, "b": 11.507, "gamma": 90.0}, "columns": ["element", "x", "y", "height_Å", "moment_within_its_sphere_μB"], "atoms": [["Ta", 0.0, 0.3333, 0.0, 0.09], ["Ta", 0.0, 0.8333, 0.0, -0.09], ["Ta", 0.5, 0.0833, 0.0, 0.34], ["Ta", 0.5, 0.5833, 0.0, -0.34], ["S", 0.0, 0.1675, -1.559, 0.01], ["S", 0.0, 0.6675, -1.559, -0.01], ["S", 0.5, 0.4175, -1.559, -0.01], ["S", 0.5, 0.9175, -1.559, 0.01], ["S", 0.0, 0.1675, 1.559, 0.01], ["S", 0.0, 0.6675, 1.559, -0.01], ["S", 0.5, 0.4175, 1.559, -0.01], ["S", 0.5, 0.9175, 1.559, 0.01]], "relaxed_in": "r²SCAN+rVV10"}, "bulk_crystal": {"cell": {"a": 3.323, "c": 18.478}, "sites": [["Ta", "3a", 0, 0, 0], ["S", "3a", 0, 0, 0.2491], ["S", "3a", 0, 0, 0.4178]], "relaxed_in": "r²SCAN+rVV10", "starting_structure": "a calculated one from the Materials Project"}}, "ground_state": {"method": "r²SCAN+rVV10", "program": "dft", "energy_above_hull_meV_per_atom": 0, "magnetic_order": "antiferromagnetic"}, "notes_on_the_results": {"notes": ["The layer's gap comes out indirect, with its valence top at a point near k = (0.16, 0.46) and its conduction bottom at a point 0.8 of the way from Γ to X, but by under 0.1 eV, too little for the method to settle.", "In HSE06, by the DFT code, at the same positions and without spin–orbit coupling, the layer's gap is 0.58 eV. The crystal's gap in HSE06 is 0.46 eV.", "In the DFT code's r²SCAN+rVV10, the layer's gap is 0.08 eV with spin–orbit coupling and 0.22 eV without. The gaps alone don't show whether it has inverted the bands. The run with it was started with the spins along the layer's normal.", "The cell given is the layer's magnetic one, with 4 times the area of its chemical cell.", "The remaining notes are on the crystal's structure and ground state.", "In its magnetic order, a distortion shifts atoms by up to 0.01 Å, which is averaged out in the structure that is given.", "Calculated moments can open a gap as narrow as this crystal's in one that is really a metal, as r²SCAN's do in TaSe₂, though a real gap may also be wider."]}, "run_times": {"this_property": ["r²SCAN+rVV10 single point, 4 runs (12 atoms, spin-polarised): from 25 s (30 k-points, cell with vacuum) to 1.9 min (180 k-points) on 16 vCPUs (AMD EPYC), summing to 3.4 min.", "r²SCAN+rVV10 single point, 2 runs (12 atoms, spin-polarised, cell with vacuum): 1.8 min (24 k-points) and 2.3 min (30 k-points) on 4 vCPUs (AMD EPYC).", "r²SCAN+rVV10 relaxation in a fixed cell, 3 runs (12 atoms, 30 k-points, spin-polarised, cell with vacuum): from 60 s to 2.1 min (both of those: 4 steps) on 16 vCPUs, summing to 4.3 min.", "r²SCAN+rVV10 single point with band energies, 6 runs (12 atoms, 30 k-points, spin-polarised, cell with vacuum): from 30 s (bands at 27 k-points) to 1.7 min (bands at 61 k-points) on 16 vCPUs, summing to 8.0 min.", "HSE06 single point with band energies, 2 runs (12 atoms, 10 k-points, spin-polarised, cell with vacuum): 2.2 min (bands at 4 k-points) and 2.7 min (bands at 5 k-points) on 32 vCPUs (AMD EPYC).", "HSE06 single point with band energies, 3 runs (12 atoms, 40 k-points, spin-polarised): from 3.7 min (bands at 7 k-points) to 5.4 min (bands at 10 k-points) on 16 vCPUs, summing to 14 min.", "PBEsol+U single point, 2 runs (12 atoms, spin-polarised): 10 s (6 k-points, cell with vacuum) and 12 s (24 k-points) on 4 vCPUs (AMD EPYC).", "HSE06 single point (12 atoms, 10 k-points, spin-polarised, cell with vacuum): 74 s on 32 vCPUs (AMD EPYC).", "HSE06 single point (12 atoms, 40 k-points, spin-polarised): 2.6 min on 16 vCPUs (AMD EPYC).", "r²SCAN+rVV10+SOC single point with band energies, 2 runs (12 atoms, 24 k-points, cell with vacuum): 3.0 min (bands at 15 k-points) and 5.0 min (with a search for the band edges) on 16 vCPUs (AMD EPYC).", "Together these used 14 vCPU-hours."]}}